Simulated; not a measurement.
{"formula": "ScIrAu2", "space_group": "P4/mmm", "property": "relaxed structure and formation energy", "method": {"name": "r²SCAN", "program": "our DFT code", "known_error": "On alloys and other crystals with few anions or none in our tests, it missed measured formation enthalpies by 0.05 eV per atom and volumes by 1.5% on average. Its competing phases and elements may have used any of our builds. Put on one zero, their energies agreed within 0.13 meV per atom in nine of ten, but about one magnetic run in fifty ended in another state."}, "notes": ["A learned potential took the relaxation's first steps, and DFT finished it. No distortion of lower symmetry was looked for, except any that an order of spins or orbitals brings, so the crystal may be unstable against one.", "The values with spin–orbit coupling rest on a further run, with no atom moved. All the others leave it out. In our tests on six compounds, our DFT code and VASP differed by 0.01 eV per atom on average in the coupling's effect on the formation energy.", "The hull is built from a list of measured and predicted phases of these elements, in the same method. Most of those were relaxed by a learned potential and then loosely by DFT, which in a few left the potential's cell as it was.", "In our tests the cohesive energies of 22 transition metals missed by 0.4 eV per atom on average, and a compound carries its elements' errors in proportion.", "The states at the Fermi level are averaged over about 0.1 eV.", "The formation energy is relative to hcp Sc (ferromagnetic in r²SCAN, unlike the real metal; the moments lower that metal by about 40 meV per Sc atom), fcc Ir and fcc Au.", "Our list of phases has no other structure of this formula, so none was compared."], "values": {"formation_energy_eV_per_atom": -0.606, "energy_above_hull_meV_per_atom": 77, "cohesive_energy_eV_per_atom": 5.11, "band_gap_eV": 0.0, "states_at_fermi_level_per_eV_per_atom": 0.17, "unenhanced_sommerfeld_coefficient_mJ_per_K2_per_mol_of_atoms": 0.39, "density_g_per_cm3": 15.78, "volume_Å3_per_atom": 16.6, "magnetic_order": "none", "formation_energy_with_spin_orbit_eV_per_atom": -0.623, "band_gap_with_spin_orbit_eV": 0.0, "states_at_fermi_level_with_spin_orbit_per_eV_per_atom": 0.16, "dimensions_of_bonding": 3, "is_polar": false, "nearest_neighbours_Å": {"Au–Au": 2.81, "Sc–Ir": 2.81}, "neighbours": {"Sc": "4 Ir at 2.81 Å and 8 Au at 2.89 Å [cuboctahedron]", "Ir": "4 Sc at 2.81 Å and 8 Au at 2.89 Å [cuboctahedron]", "Au": "4 Au at 2.81 Å, 4 Sc at 2.89 Å and 4 Ir at 2.89 Å [cuboctahedron]"}, "shortest_distances_of_other_pairs_Å": {"Sc–Sc": 3.97, "Ir–Ir": 3.97}, "lowest_mixture_of_other_formulas": [{"formula": "ScAu2", "space_group": "I4/mmm", "share_of_atoms": 0.536, "formation_energy_eV_per_atom": -0.874, "structure_is_from": "the Materials Project"}, {"formula": "ScIr7", "space_group": "Fm-3m", "share_of_atoms": 0.286, "formation_energy_eV_per_atom": -0.389, "structure_is_from": "Alexandria"}, {"formula": "ScAu4", "space_group": "I4/m", "share_of_atoms": 0.179, "formation_energy_eV_per_atom": -0.582, "structure_is_from": "the Materials Project"}], "energy_above_that_mixture_meV_per_atom": 77}, "structure": {"cell": {"a": 3.974, "c": 4.205}, "sites": [["Sc", "1a", 0, 0, 0], ["Ir", "1c", 0.5, 0.5, 0], ["Au", "2e", 0, 0.5, 0.5]], "relaxed_in": "r²SCAN", "before_relaxation": {"source": "a calculated one from the Alexandria database", "space_group": "P4/mmm", "cell": {"a": 4.006, "c": 4.25}, "sites": [["Sc", "1a", 0, 0, 0], ["Ir", "1c", 0.5, 0.5, 0], ["Au", "2e", 0, 0.5, 0.5]]}}, "notes_on_the_results": {"notes": ["No lower state came from starting with parallel spins.", "Its electrons could fill whole bands, but these overlap the next by at least 1.50 eV."]}, "run_times": {"relaxation_and_ground_state": ["The learned potential PET-MAD, first guess at the structure, which DFT may not use (4 atoms): 11 s on 4 vCPUs (Intel Xeon).", "Our DFT code, r²SCAN single point, 4 runs (4 atoms): from 5 s (128 k-points, spin-polarised) to 7 s (490 k-points, spin-polarised, light settings) on 4 vCPUs (AMD EPYC), summing to 23 s.", "Our DFT code, r²SCAN relaxation (4 atoms, 588 k-points, 6 steps): 12 s on 4 vCPUs (AMD EPYC).", "Our DFT code, r²SCAN relaxation (4 atoms, 3,136 k-points, 5 steps): 13 s on 16 vCPUs (AMD EPYC).", "Our DFT code, r²SCAN single point with band energies (4 atoms, 640 k-points, bands at 298 k-points): 10 s on 4 vCPUs (AMD EPYC).", "Our DFT code, r²SCAN single point with density of states (4 atoms, 2,000 k-points): 15 s on 4 vCPUs (AMD EPYC).", "Our DFT code, r²SCAN+SOC single point with density of states (4 atoms, 2,000 k-points): 20 s on 16 vCPUs (AMD EPYC).", "Together these used 14 vCPU-minutes."]}}